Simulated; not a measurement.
{"formula": "AcMg2Ag", "space_group": "Cmcm", "property": "electric field gradients and quadrupole couplings", "method": {"name": "r²SCAN", "program": "dft", "known_error": "In our tests on 74 crystals, 83 quadrupole couplings of various elements lay typically 10% from the measured ones, and within 25% four times in five, though small ones can be far off."}, "notes": ["The gradients are for atoms at rest. Vzz is the tensor's principal value of largest size. A coupling is the size of eQVzz/h, for the isotope's tabulated quadrupole moment Q (Stone, IAEA, INDC(NDS)-0833, 2021).", "We haven't compared a gradient at Ac with measurement, so the known error doesn't cover it.", "The values leave out spin–orbit coupling."], "caution": "Some of these results are doubtful; see the notes after them.", "values": {"sites": {"Ac": {"Vzz_1e21_V_per_m2": -13.6, "asymmetry": 0.82}, "Mg": {"Vzz_1e21_V_per_m2": 0.56, "asymmetry": 0.93, "Vzz_axis": "along b", "isotope": "25Mg", "quadrupole_coupling_size_MHz": 2.68, "highest_NQR_line_MHz": 0.716}, "Ag": {"Vzz_1e21_V_per_m2": 11.3, "asymmetry": 0.11}}}, "structure": {"cell": {"a": 4.718, "b": 11.064, "c": 8.287}, "sites": [["Ac", "4c", 0, 0.0573, 0.25], ["Mg", "8f", 0, 0.3459, 0.0567], ["Ag", "4c", 0, 0.7719, 0.25]], "relaxed_in": "r²SCAN", "starting_structure": "a calculated one from the Open Quantum Materials Database"}, "ground_state": {"method": "r²SCAN", "program": "dft", "energy_above_hull_meV_per_atom": 0, "magnetic_order": "none"}, "notes_on_the_results": {"notes": ["At Ac and Ag, a coarser mesh of k-points may change the gradient by up to a quarter, or by 0.04 × 10²¹ V/m² where it is small.", "Where the asymmetry is near 1, Vzz's sign and axis say little."]}, "run_times": {"this_property": ["r²SCAN single point with electric field gradients, 2 runs (8 atoms): 10 s (864 k-points) and 15 s (1,920 k-points) on 16 vCPUs (AMD EPYC)."]}}